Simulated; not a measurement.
{"formula": "LaMn4Sn6", "space_group": "I-42m", "property": "Bader charges", "method": {"name": "r²SCAN, with Bader's analysis of the density", "program": "our DFT code", "known_error": "In our tests on over 100 crystals, our DFT code's and VASP's mean charges of an element differed by 0.01 e in the median, and by about 0.3 e at most, in perchlorates, where our DFT code's match a calculation with all the electrons."}, "notes": ["A Bader charge is not an oxidation state: in a salt it's usually smaller, and in an alloy it also counts how the atoms share the space.", "Our own script averages the atoms' charges, and gives any maximum of the density on a bond between two like atoms of a non-metal or metalloid to those atoms.", "Electrons between the atoms, as in an electride, count as an atom's unless the density has a maximum there.", "The values leave out spin–orbit coupling.", "The remaining notes are on the crystal's structure and ground state.", "r²SCAN puts grey tin, the reference for Sn, about 0.1 eV per atom too far below white tin, the metal (against the real difference in Mehl et al., arXiv:2010.07168). So a metal's formation energy can be about 0.1 eV too high for each Sn atom, as our fit to measured intermetallics also finds, with a wide scatter. That changes its energy above the hull only where elemental Sn is a competing phase.", "r²SCAN can give a metal moments that are too large, or that the real one lacks, and can choose the wrong order.", "r²SCAN's large moments on Mn made several metals' volumes over 5% too large in our tests."], "caution": "The crystal's structure or ground state is in some doubt; see the notes after the results.", "values": {"mean_charges_e": {"La": 1.43, "Mn": 0.21, "Sn": -0.38}, "mean_basin_volumes_Å3": {"La": 24.4, "Mn": 14.2, "Sn": 27.5}}, "structure": {"cell": {"a": 7.106, "c": 9.76}, "sites": [["La", "2a", 0, 0, 0], ["Mn", "8i", 0.1483, 0.1483, 0.4196], ["Sn", "4c", 0, 0.5, 0], ["Sn", "8i", 0.2017, 0.2017, 0.7024]], "relaxed_in": "r²SCAN", "starting_structure": "a guess, made by putting other elements into a known structure and scaling its cell"}, "ground_state": {"method": "r²SCAN", "program": "our DFT code", "energy_above_hull_meV_per_atom": 97, "magnetic_order": "antiferromagnetic"}, "notes_on_the_results": {"notes": ["The remaining notes are on the crystal's structure and ground state.", "In its magnetic order, a distortion strains the crystal by up to 0.4% and shifts atoms by up to 0.02 Å, which is averaged out in the structure that is given."]}, "run_times": {"this_property": ["Our DFT code, r²SCAN single point with Bader charges (22 atoms, 192 k-points, spin-polarised): 3.1 min on 16 vCPUs (AMD EPYC)."]}}